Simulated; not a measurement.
{"series": "one dangling bond's passivants (at H109, a dangling bond on Si, backed by two Si and one Ge (a model of the Pb1 centre)) in a stack of SiO₂ on strained Si₀.₇₅Ge₀.₂₅(001), by the passivant", "what_changes": "the passivant", "about": "These values are gathered from the members' own records, and the series may have further members that aren't given here. A pair of members is compared in the methods that have both. The methods disagree on it if two put it in opposite orders, each by more than any stated margin, and it's otherwise too close to tell if one is within that margin. Signs are counted likewise. A percentage is null where the mean size is within the margin. Agreement between methods doesn't show that they're right.", "quantities": [{"quantity": "the energy that passivation takes up, in eV, with atoms exchanged with their elements and the Fermi level at mid-gap in Si₀.₇₅Ge₀.₂₅", "methods_and_checks": ["Plane-wave PAW DFT, with waves that fade out about a cutoff of 510 eV and end at 561, the one k-point (¼, ¼, ¼) and 0.01 eV of Gaussian smearing. The meta-GGA r²SCAN and the screened hybrid HSE06 each relaxed all the atoms, at a fixed lattice. The learned potential PET-MAD proposed the forms. Each defect is in its lowest held charge, and a group such as OH is whole unless a note says otherwise. A layer's band edges are calculated apart, in the same functional on a k-mesh, and lined up by the potential at its inner atoms. They are the bulk material's, and lack a thin layer's confinement, though a monolayer's are those of the lone sheet. A crystal's have r²SCAN's shift from spin–orbit coupling, which nothing else has, and a glass's lie in the tails of its bands. Against 10 measured activation energies of H₂'s reaction with dangling bonds and of the H's loss, with zero-point terms, HSE06 was 0.35 eV off on average (16% of their size). That missed our marks, but beat predicting no change between like cases. The others' mean misses were: HISS 0.36 eV (17%), r²SCAN 0.39 eV (18%). At the Si and Ge of a channel, its barriers counted from H₂ in the gas were on average 0.33 eV too low (21%), and its energies to free an H atom 0.48 eV too high (18%). Some of the measured barriers count from H₂ dissolved in the oxide, which could move that first error by 0.1 eV (6%) either way. Those are all in Si, SiGe, SiC or SiO₂, and no other material's, passivant's or step's energy was checked. r²SCAN's anharmonic X–H stretches were on average 2.6% from 12 measured ones, some of them on free surfaces. That failed our check, as it did no better between like cases than predicting no change. Against 10 measured levels of dangling bonds at Si and SiC under SiO₂, HSE06 was 0.58 eV off on average (28% of the gap). That failed our check, as it did no better between like cases than predicting no change. On Si its +1/0 levels were on average 0.31 eV too low (28%), and its 0/−1 levels 0.13 eV too high (12%). On SiC those of a C adatom over a second-layer C, which may not be the measured centre, were 2.01 eV too high (62%). Against 46 measured levels of main-group defects in bulk crystals, placed in the middle of such stacks' channels, HSE06 gave a value for 43, and was 0.13 eV off on average (7% of the gap). That missed our marks, but beat predicting no change between like cases. Against 24 measured levels of transition metals placed likewise, HSE06 was 0.18 eV off on average (13% of the gap). That passed our check. Against 9 measured levels in insulators, which are less surely assigned, HSE06 gave a value for 7, and was 0.54 eV off on average (8% of the insulator's calculated gap), mostly too low. That missed our marks, but beat predicting no change between like cases. Against 36 measured valence offsets at insulators, HSE06 was 0.73 eV off on average (36% of their size), mostly too low. That missed our marks, but beat predicting no change between like cases. HSE06's isotropic hyperfine couplings were a median of 22% from 9 measured ones. That missed our marks, but beat predicting no change between like cases. On SiO₂ on strained Si₀.₇₅Ge₀.₂₅(001): The disorder of so small a cell leaves a built-in field of about 0.5 V/nm in the film, in HSE06, which shifts its levels with depth. The alloy's order has two planes of pure Si and two of half Ge in turn, which a trend with depth will follow. The three planes beside interface 2 have no Ge."], "members": [{"member": "As in place of the Si", "HSE06": -1.41, "HISS": -1.49, "r²SCAN": -1.35}, {"member": "B in place of the Si", "HSE06": 0.03, "HISS": 0.1, "r²SCAN": 0.05}, {"member": "Br", "note": "The stack was built round an H atom at this site, so a larger passivant may have less room than one that was there as the insulator grew.", "HSE06": -1.03, "HISS": -1.17, "r²SCAN": -1.21}, {"member": "Cl", "note": "The stack was built round an H atom at this site, so a larger passivant may have less room than one that was there as the insulator grew.", "HSE06": -1.75, "HISS": -1.89, "r²SCAN": -1.9}, {"member": "F", "note": "The stack was built round an H atom at this site, so a larger passivant may have less room than one that was there as the insulator grew.", "HSE06": -4.58, "HISS": -4.82, "r²SCAN": -4.66}, {"member": "H", "HSE06": -1.06, "HISS": -1.13, "r²SCAN": -1.0}, {"member": "N in place of the Si", "HSE06": -1.49, "HISS": -1.51, "r²SCAN": -1.52}, {"member": "NH₂", "note": "The stack was built round an H atom at this site, so a larger passivant may have less room than one that was there as the insulator grew. In HSE06 the passivant isn't only a cap, as it also bonds to other atoms: in charge 0, Si125. Such a charge's energies aren't those of one bond.", "HSE06": -2.18, "HISS": -2.35, "r²SCAN": -2.18}, {"member": "O", "note": "The stack was built round an H atom at this site, so a larger passivant may have less room than one that was there as the insulator grew. In HSE06 the passivant isn't only a cap, as it also bonds to other atoms: in charge +1, 0 and −1, Si125. Such a charge's energies aren't those of one bond. With the passivant: In charge −1 the atoms ended in different forms in HSE06 and r²SCAN, so part of their difference is one of structure. With the passivant: In HSE06's charge +1 and 0 the defect's rebonding has left Ge103 short of a bond, about 4 Å away and 0.8 Å into the Si₀.₇₅Ge₀.₂₅ from interface 1, strained Si₀.₇₅Ge₀.₂₅(001) under SiO₂. In charge 0 an unpaired electron is centred there. A carrier on such an atom counts as staying at the defect, but the place given and the model of the images don't follow it there. ", "HSE06": -4.17, "HISS": -4.49, "r²SCAN": -4.31}, {"member": "OH", "note": "The stack was built round an H atom at this site, so a larger passivant may have less room than one that was there as the insulator grew.", "HSE06": -3.81, "HISS": -4.04, "r²SCAN": -3.86}, {"member": "P in place of the Si", "HSE06": -1.51, "HISS": -1.55, "r²SCAN": -1.44}, {"member": "S", "note": "The stack was built round an H atom at this site, so a larger passivant may have less room than one that was there as the insulator grew. In HSE06 the passivant isn't only a cap, as it also bonds to other atoms: in charge +1, 0 and −1, Si125. Such a charge's energies aren't those of one bond. With the passivant: In charge −1 the atoms ended in different forms in HSE06 and r²SCAN, so part of their difference is one of structure. With the passivant: In HSE06's charge +1 and 0 the defect's rebonding has left Ge103 short of a bond, about 5 Å away and 0.9 Å into the Si₀.₇₅Ge₀.₂₅ from interface 1, strained Si₀.₇₅Ge₀.₂₅(001) under SiO₂. In charge 0 an unpaired electron is centred there. A carrier on such an atom counts as staying at the defect, but the place given and the model of the images don't follow it there. ", "HSE06": -1.23, "HISS": -1.44, "r²SCAN": -1.31}, {"member": "SH", "note": "The stack was built round an H atom at this site, so a larger passivant may have less room than one that was there as the insulator grew. In HSE06 the passivant isn't only a cap, as it also bonds to other atoms: in charge 0, Si125. Such a charge's energies aren't those of one bond.", "HSE06": -0.89, "HISS": -1.03, "r²SCAN": -0.88}, {"member": "Sb in place of the Si", "HSE06": -0.74, "HISS": -0.81, "r²SCAN": -0.71}], "agreement": {"margin": 0.05, "all methods": {"on_each_member's_sign": {"agree": 13, "disagree": 0, "too_close_to_tell": 1}, "on_each_pair's_order": {"agree": 87, "disagree": 0, "too_close_to_tell": 4}}, "HISS against HSE06": {"on_each_member's_sign": {"agree": 13, "disagree": 0, "too_close_to_tell": 1}, "on_each_pair's_order": {"agree": 87, "disagree": 0, "too_close_to_tell": 4}, "mean_difference": -0.129, "mean_absolute_difference_as_percent_of_the_mean_size": 7.5, "mean_absolute_difference_in_changes_between_members_as_percent_of_their_mean_size": 8.0}, "r²SCAN against HSE06": {"on_each_member's_sign": {"agree": 13, "disagree": 0, "too_close_to_tell": 1}, "on_each_pair's_order": {"agree": 88, "disagree": 0, "too_close_to_tell": 3}, "mean_difference": -0.0329, "mean_absolute_difference_as_percent_of_the_mean_size": 3.7, "mean_absolute_difference_in_changes_between_members_as_percent_of_their_mean_size": 6.5}}}, {"quantity": "the level 0/−1 with the passivant, in eV over the valence edge of Si₀.₇₅Ge₀.₂₅", "methods_and_checks": ["Plane-wave PAW DFT, with waves that fade out about a cutoff of 510 eV and end at 561, the one k-point (¼, ¼, ¼) and 0.01 eV of Gaussian smearing. The meta-GGA r²SCAN and the screened hybrid HSE06 each relaxed all the atoms, at a fixed lattice. The learned potential PET-MAD proposed the forms. Each defect is in its lowest held charge, and a group such as OH is whole unless a note says otherwise. A layer's band edges are calculated apart, in the same functional on a k-mesh, and lined up by the potential at its inner atoms. They are the bulk material's, and lack a thin layer's confinement, though a monolayer's are those of the lone sheet. A crystal's have r²SCAN's shift from spin–orbit coupling, which nothing else has, and a glass's lie in the tails of its bands. Against 10 measured activation energies of H₂'s reaction with dangling bonds and of the H's loss, with zero-point terms, HSE06 was 0.35 eV off on average (16% of their size). That missed our marks, but beat predicting no change between like cases. The others' mean misses were: HISS 0.36 eV (17%), r²SCAN 0.39 eV (18%). At the Si and Ge of a channel, its barriers counted from H₂ in the gas were on average 0.33 eV too low (21%), and its energies to free an H atom 0.48 eV too high (18%). Some of the measured barriers count from H₂ dissolved in the oxide, which could move that first error by 0.1 eV (6%) either way. Those are all in Si, SiGe, SiC or SiO₂, and no other material's, passivant's or step's energy was checked. r²SCAN's anharmonic X–H stretches were on average 2.6% from 12 measured ones, some of them on free surfaces. That failed our check, as it did no better between like cases than predicting no change. Against 10 measured levels of dangling bonds at Si and SiC under SiO₂, HSE06 was 0.58 eV off on average (28% of the gap). That failed our check, as it did no better between like cases than predicting no change. On Si its +1/0 levels were on average 0.31 eV too low (28%), and its 0/−1 levels 0.13 eV too high (12%). On SiC those of a C adatom over a second-layer C, which may not be the measured centre, were 2.01 eV too high (62%). Against 46 measured levels of main-group defects in bulk crystals, placed in the middle of such stacks' channels, HSE06 gave a value for 43, and was 0.13 eV off on average (7% of the gap). That missed our marks, but beat predicting no change between like cases. Against 24 measured levels of transition metals placed likewise, HSE06 was 0.18 eV off on average (13% of the gap). That passed our check. Against 9 measured levels in insulators, which are less surely assigned, HSE06 gave a value for 7, and was 0.54 eV off on average (8% of the insulator's calculated gap), mostly too low. That missed our marks, but beat predicting no change between like cases. Against 36 measured valence offsets at insulators, HSE06 was 0.73 eV off on average (36% of their size), mostly too low. That missed our marks, but beat predicting no change between like cases. HSE06's isotropic hyperfine couplings were a median of 22% from 9 measured ones. That missed our marks, but beat predicting no change between like cases. On SiO₂ on strained Si₀.₇₅Ge₀.₂₅(001): The disorder of so small a cell leaves a built-in field of about 0.5 V/nm in the film, in HSE06, which shifts its levels with depth. The alloy's order has two planes of pure Si and two of half Ge in turn, which a trend with depth will follow. The three planes beside interface 2 have no Ge."], "members": [{"member": "B in place of the Si", "HSE06": 0.96, "HISS": 1.2, "TASK": 0.78, "r²SCAN": 0.64}, {"member": "O", "note": "The stack was built round an H atom at this site, so a larger passivant may have less room than one that was there as the insulator grew. In HSE06 the passivant isn't only a cap, as it also bonds to other atoms: in charge +1, 0 and −1, Si125. Such a charge's energies aren't those of one bond. With the passivant: In charge −1 the atoms ended in different forms in HSE06 and r²SCAN, so part of their difference is one of structure. With the passivant: In HSE06's charge +1 and 0 the defect's rebonding has left Ge103 short of a bond, about 4 Å away and 0.8 Å into the Si₀.₇₅Ge₀.₂₅ from interface 1, strained Si₀.₇₅Ge₀.₂₅(001) under SiO₂. In charge 0 an unpaired electron is centred there. A carrier on such an atom counts as staying at the defect, but the place given and the model of the images don't follow it there. ", "HSE06": 0.68, "HISS": 0.99, "TASK": 0.59, "r²SCAN": 0.45}, {"member": "S", "note": "The stack was built round an H atom at this site, so a larger passivant may have less room than one that was there as the insulator grew. In HSE06 the passivant isn't only a cap, as it also bonds to other atoms: in charge +1, 0 and −1, Si125. Such a charge's energies aren't those of one bond. With the passivant: In charge −1 the atoms ended in different forms in HSE06 and r²SCAN, so part of their difference is one of structure. With the passivant: In HSE06's charge +1 and 0 the defect's rebonding has left Ge103 short of a bond, about 5 Å away and 0.9 Å into the Si₀.₇₅Ge₀.₂₅ from interface 1, strained Si₀.₇₅Ge₀.₂₅(001) under SiO₂. In charge 0 an unpaired electron is centred there. A carrier on such an atom counts as staying at the defect, but the place given and the model of the images don't follow it there. ", "HSE06": 0.78, "HISS": 1.1, "TASK": 0.65, "r²SCAN": 0.56}], "agreement": {"margin": 0.05, "HISS against HSE06": {"on_each_member's_sign": {"agree": 3, "disagree": 0}, "on_each_pair's_order": {"agree": 3, "disagree": 0}, "mean_difference": 0.29, "mean_absolute_difference_as_percent_of_the_mean_size": 36.0, "mean_absolute_difference_in_changes_between_members_as_percent_of_their_mean_size": 28.6}, "TASK against HSE06": {"on_each_member's_sign": {"agree": 3, "disagree": 0}, "on_each_pair's_order": {"agree": 3, "disagree": 0}, "mean_difference": -0.133, "mean_absolute_difference_as_percent_of_the_mean_size": 16.5, "mean_absolute_difference_in_changes_between_members_as_percent_of_their_mean_size": 32.1}, "r²SCAN against HSE06": {"on_each_member's_sign": {"agree": 3, "disagree": 0}, "on_each_pair's_order": {"agree": 3, "disagree": 0}, "mean_difference": -0.257, "mean_absolute_difference_as_percent_of_the_mean_size": 31.8, "mean_absolute_difference_in_changes_between_members_as_percent_of_their_mean_size": 35.7}}}, {"quantity": "the binding energy against the free atoms or radicals, in eV, with the Fermi level at mid-gap in Si₀.₇₅Ge₀.₂₅", "methods_and_checks": ["Plane-wave PAW DFT, with waves that fade out about a cutoff of 510 eV and end at 561, the one k-point (¼, ¼, ¼) and 0.01 eV of Gaussian smearing. The meta-GGA r²SCAN and the screened hybrid HSE06 each relaxed all the atoms, at a fixed lattice. The learned potential PET-MAD proposed the forms. Each defect is in its lowest held charge, and a group such as OH is whole unless a note says otherwise. A layer's band edges are calculated apart, in the same functional on a k-mesh, and lined up by the potential at its inner atoms. They are the bulk material's, and lack a thin layer's confinement, though a monolayer's are those of the lone sheet. A crystal's have r²SCAN's shift from spin–orbit coupling, which nothing else has, and a glass's lie in the tails of its bands. Against 10 measured activation energies of H₂'s reaction with dangling bonds and of the H's loss, with zero-point terms, HSE06 was 0.35 eV off on average (16% of their size). That missed our marks, but beat predicting no change between like cases. The others' mean misses were: HISS 0.36 eV (17%), r²SCAN 0.39 eV (18%). At the Si and Ge of a channel, its barriers counted from H₂ in the gas were on average 0.33 eV too low (21%), and its energies to free an H atom 0.48 eV too high (18%). Some of the measured barriers count from H₂ dissolved in the oxide, which could move that first error by 0.1 eV (6%) either way. Those are all in Si, SiGe, SiC or SiO₂, and no other material's, passivant's or step's energy was checked. r²SCAN's anharmonic X–H stretches were on average 2.6% from 12 measured ones, some of them on free surfaces. That failed our check, as it did no better between like cases than predicting no change. Against 10 measured levels of dangling bonds at Si and SiC under SiO₂, HSE06 was 0.58 eV off on average (28% of the gap). That failed our check, as it did no better between like cases than predicting no change. On Si its +1/0 levels were on average 0.31 eV too low (28%), and its 0/−1 levels 0.13 eV too high (12%). On SiC those of a C adatom over a second-layer C, which may not be the measured centre, were 2.01 eV too high (62%). Against 46 measured levels of main-group defects in bulk crystals, placed in the middle of such stacks' channels, HSE06 gave a value for 43, and was 0.13 eV off on average (7% of the gap). That missed our marks, but beat predicting no change between like cases. Against 24 measured levels of transition metals placed likewise, HSE06 was 0.18 eV off on average (13% of the gap). That passed our check. Against 9 measured levels in insulators, which are less surely assigned, HSE06 gave a value for 7, and was 0.54 eV off on average (8% of the insulator's calculated gap), mostly too low. That missed our marks, but beat predicting no change between like cases. Against 36 measured valence offsets at insulators, HSE06 was 0.73 eV off on average (36% of their size), mostly too low. That missed our marks, but beat predicting no change between like cases. HSE06's isotropic hyperfine couplings were a median of 22% from 9 measured ones. That missed our marks, but beat predicting no change between like cases. On SiO₂ on strained Si₀.₇₅Ge₀.₂₅(001): The disorder of so small a cell leaves a built-in field of about 0.5 V/nm in the film, in HSE06, which shifts its levels with depth. The alloy's order has two planes of pure Si and two of half Ge in turn, which a trend with depth will follow. The three planes beside interface 2 have no Ge."], "members": [{"member": "Br", "note": "The stack was built round an H atom at this site, so a larger passivant may have less room than one that was there as the insulator grew.", "HSE06": 2.17, "HISS": 2.23, "r²SCAN": 2.36}, {"member": "Cl", "note": "The stack was built round an H atom at this site, so a larger passivant may have less room than one that was there as the insulator grew.", "HSE06": 3.05, "HISS": 3.09, "r²SCAN": 3.2}, {"member": "F", "note": "The stack was built round an H atom at this site, so a larger passivant may have less room than one that was there as the insulator grew.", "HSE06": 5.36, "HISS": 5.46, "r²SCAN": 5.52}, {"member": "H", "HSE06": 3.32, "HISS": 3.39, "r²SCAN": 3.33}, {"member": "NH₂", "note": "The stack was built round an H atom at this site, so a larger passivant may have less room than one that was there as the insulator grew. In HSE06 the passivant isn't only a cap, as it also bonds to other atoms: in charge 0, Si125. Such a charge's energies aren't those of one bond.", "HSE06": 3.66, "HISS": 3.71, "r²SCAN": 3.67}, {"member": "O", "note": "The stack was built round an H atom at this site, so a larger passivant may have less room than one that was there as the insulator grew. In HSE06 the passivant isn't only a cap, as it also bonds to other atoms: in charge +1, 0 and −1, Si125. Such a charge's energies aren't those of one bond. With the passivant: In charge −1 the atoms ended in different forms in HSE06 and r²SCAN, so part of their difference is one of structure. With the passivant: In HSE06's charge +1 and 0 the defect's rebonding has left Ge103 short of a bond, about 4 Å away and 0.8 Å into the Si₀.₇₅Ge₀.₂₅ from interface 1, strained Si₀.₇₅Ge₀.₂₅(001) under SiO₂. In charge 0 an unpaired electron is centred there. A carrier on such an atom counts as staying at the defect, but the place given and the model of the images don't follow it there. ", "HSE06": 6.88, "HISS": 7.03, "r²SCAN": 7.14}, {"member": "OH", "note": "The stack was built round an H atom at this site, so a larger passivant may have less room than one that was there as the insulator grew.", "HSE06": 4.2, "HISS": 4.27, "r²SCAN": 4.31}, {"member": "S", "note": "The stack was built round an H atom at this site, so a larger passivant may have less room than one that was there as the insulator grew. In HSE06 the passivant isn't only a cap, as it also bonds to other atoms: in charge +1, 0 and −1, Si125. Such a charge's energies aren't those of one bond. With the passivant: In charge −1 the atoms ended in different forms in HSE06 and r²SCAN, so part of their difference is one of structure. With the passivant: In HSE06's charge +1 and 0 the defect's rebonding has left Ge103 short of a bond, about 5 Å away and 0.9 Å into the Si₀.₇₅Ge₀.₂₅ from interface 1, strained Si₀.₇₅Ge₀.₂₅(001) under SiO₂. In charge 0 an unpaired electron is centred there. A carrier on such an atom counts as staying at the defect, but the place given and the model of the images don't follow it there. ", "HSE06": 4.08, "HISS": 4.14, "r²SCAN": 4.26}, {"member": "SH", "note": "The stack was built round an H atom at this site, so a larger passivant may have less room than one that was there as the insulator grew. In HSE06 the passivant isn't only a cap, as it also bonds to other atoms: in charge 0, Si125. Such a charge's energies aren't those of one bond.", "HSE06": 2.24, "HISS": 2.27, "r²SCAN": 2.32}], "agreement": {"margin": 0.05, "all methods": {"on_each_member's_sign": {"agree": 9, "disagree": 0}, "on_each_pair's_order": {"agree": 34, "disagree": 0, "too_close_to_tell": 2}}, "HISS against HSE06": {"on_each_member's_sign": {"agree": 9, "disagree": 0}, "on_each_pair's_order": {"agree": 35, "disagree": 0, "too_close_to_tell": 1}, "mean_difference": 0.07, "mean_absolute_difference_as_percent_of_the_mean_size": 1.8, "mean_absolute_difference_in_changes_between_members_as_percent_of_their_mean_size": 2.3}, "r²SCAN against HSE06": {"on_each_member's_sign": {"agree": 9, "disagree": 0}, "on_each_pair's_order": {"agree": 34, "disagree": 0, "too_close_to_tell": 2}, "mean_difference": 0.128, "mean_absolute_difference_as_percent_of_the_mean_size": 3.3, "mean_absolute_difference_in_changes_between_members_as_percent_of_their_mean_size": 5.7}}}, {"quantity": "the level +1/0 with the passivant, in eV over the valence edge of Si₀.₇₅Ge₀.₂₅", "methods_and_checks": ["Plane-wave PAW DFT, with waves that fade out about a cutoff of 510 eV and end at 561, the one k-point (¼, ¼, ¼) and 0.01 eV of Gaussian smearing. The meta-GGA r²SCAN and the screened hybrid HSE06 each relaxed all the atoms, at a fixed lattice. The learned potential PET-MAD proposed the forms. Each defect is in its lowest held charge, and a group such as OH is whole unless a note says otherwise. A layer's band edges are calculated apart, in the same functional on a k-mesh, and lined up by the potential at its inner atoms. They are the bulk material's, and lack a thin layer's confinement, though a monolayer's are those of the lone sheet. A crystal's have r²SCAN's shift from spin–orbit coupling, which nothing else has, and a glass's lie in the tails of its bands. Against 10 measured activation energies of H₂'s reaction with dangling bonds and of the H's loss, with zero-point terms, HSE06 was 0.35 eV off on average (16% of their size). That missed our marks, but beat predicting no change between like cases. The others' mean misses were: HISS 0.36 eV (17%), r²SCAN 0.39 eV (18%). At the Si and Ge of a channel, its barriers counted from H₂ in the gas were on average 0.33 eV too low (21%), and its energies to free an H atom 0.48 eV too high (18%). Some of the measured barriers count from H₂ dissolved in the oxide, which could move that first error by 0.1 eV (6%) either way. Those are all in Si, SiGe, SiC or SiO₂, and no other material's, passivant's or step's energy was checked. r²SCAN's anharmonic X–H stretches were on average 2.6% from 12 measured ones, some of them on free surfaces. That failed our check, as it did no better between like cases than predicting no change. Against 10 measured levels of dangling bonds at Si and SiC under SiO₂, HSE06 was 0.58 eV off on average (28% of the gap). That failed our check, as it did no better between like cases than predicting no change. On Si its +1/0 levels were on average 0.31 eV too low (28%), and its 0/−1 levels 0.13 eV too high (12%). On SiC those of a C adatom over a second-layer C, which may not be the measured centre, were 2.01 eV too high (62%). Against 46 measured levels of main-group defects in bulk crystals, placed in the middle of such stacks' channels, HSE06 gave a value for 43, and was 0.13 eV off on average (7% of the gap). That missed our marks, but beat predicting no change between like cases. Against 24 measured levels of transition metals placed likewise, HSE06 was 0.18 eV off on average (13% of the gap). That passed our check. Against 9 measured levels in insulators, which are less surely assigned, HSE06 gave a value for 7, and was 0.54 eV off on average (8% of the insulator's calculated gap), mostly too low. That missed our marks, but beat predicting no change between like cases. Against 36 measured valence offsets at insulators, HSE06 was 0.73 eV off on average (36% of their size), mostly too low. That missed our marks, but beat predicting no change between like cases. HSE06's isotropic hyperfine couplings were a median of 22% from 9 measured ones. That missed our marks, but beat predicting no change between like cases. On SiO₂ on strained Si₀.₇₅Ge₀.₂₅(001): The disorder of so small a cell leaves a built-in field of about 0.5 V/nm in the film, in HSE06, which shifts its levels with depth. The alloy's order has two planes of pure Si and two of half Ge in turn, which a trend with depth will follow. The three planes beside interface 2 have no Ge."], "members": [{"member": "O", "note": "The stack was built round an H atom at this site, so a larger passivant may have less room than one that was there as the insulator grew. In HSE06 the passivant isn't only a cap, as it also bonds to other atoms: in charge +1, 0 and −1, Si125. Such a charge's energies aren't those of one bond. With the passivant: In charge −1 the atoms ended in different forms in HSE06 and r²SCAN, so part of their difference is one of structure. With the passivant: In HSE06's charge +1 and 0 the defect's rebonding has left Ge103 short of a bond, about 4 Å away and 0.8 Å into the Si₀.₇₅Ge₀.₂₅ from interface 1, strained Si₀.₇₅Ge₀.₂₅(001) under SiO₂. In charge 0 an unpaired electron is centred there. A carrier on such an atom counts as staying at the defect, but the place given and the model of the images don't follow it there. ", "HSE06": -0.02, "HISS": 0.06, "TASK": -0.29, "r²SCAN": -0.22}, {"member": "S", "note": "The stack was built round an H atom at this site, so a larger passivant may have less room than one that was there as the insulator grew. In HSE06 the passivant isn't only a cap, as it also bonds to other atoms: in charge +1, 0 and −1, Si125. Such a charge's energies aren't those of one bond. With the passivant: In charge −1 the atoms ended in different forms in HSE06 and r²SCAN, so part of their difference is one of structure. With the passivant: In HSE06's charge +1 and 0 the defect's rebonding has left Ge103 short of a bond, about 5 Å away and 0.9 Å into the Si₀.₇₅Ge₀.₂₅ from interface 1, strained Si₀.₇₅Ge₀.₂₅(001) under SiO₂. In charge 0 an unpaired electron is centred there. A carrier on such an atom counts as staying at the defect, but the place given and the model of the images don't follow it there. ", "HSE06": 0.02, "HISS": 0.11, "TASK": -0.24, "r²SCAN": -0.18}], "agreement": {"margin": 0.05, "HISS against HSE06": {"on_each_member's_sign": {"agree": 0, "disagree": 0, "too_close_to_tell": 2}, "on_each_pair's_order": {"agree": 0, "disagree": 0, "too_close_to_tell": 1}, "mean_difference": 0.085, "mean_absolute_difference_as_percent_of_the_mean_size": null, "mean_absolute_difference_in_changes_between_members_as_percent_of_their_mean_size": null}, "TASK against HSE06": {"on_each_member's_sign": {"agree": 0, "disagree": 0, "too_close_to_tell": 2}, "on_each_pair's_order": {"agree": 0, "disagree": 0, "too_close_to_tell": 1}, "mean_difference": -0.265, "mean_absolute_difference_as_percent_of_the_mean_size": null, "mean_absolute_difference_in_changes_between_members_as_percent_of_their_mean_size": null}, "r²SCAN against HSE06": {"on_each_member's_sign": {"agree": 0, "disagree": 0, "too_close_to_tell": 2}, "on_each_pair's_order": {"agree": 0, "disagree": 0, "too_close_to_tell": 1}, "mean_difference": -0.2, "mean_absolute_difference_as_percent_of_the_mean_size": null, "mean_absolute_difference_in_changes_between_members_as_percent_of_their_mean_size": null}}}]}